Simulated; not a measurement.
{"title": "HCl splitting its H–Cl bond, from starts over W and O, on bare monoclinic WO₃(001)", "sort": "an etchant's dissociation", "process": "chemical etching, by neutral molecules or atoms in a vacuum, with no ions, light or solvent", "equation": "the surface + HCl(g) → Cl (on 1 W) + H (on 1 O)", "notation": "A star marks an atom that is bound to the rest of the solid, a dot a dangling bond, and (g) one molecule or atom in the gas.", "surface": "bare monoclinic WO₃(001).", "molecules": ["HCl, hydrogen chloride"], "series": [{"series": "A molecule parts over two of the surface's atoms (the proton's relay: none; the surface: bare monoclinic WO₃(001); the atoms to which its halves are drawn: W and O)", "what_changes": "the etchant", "here": "HCl"}, {"series": "A molecule parts over two of the surface's atoms (the etchant: HCl; the proton's relay: none; the atoms to which its halves are drawn: a cation and O)", "what_changes": "the surface and its site", "here": "bare monoclinic WO₃(001); W and O"}], "method": {"slab": "The slab was cut from the bulk crystal, with 4 layers of octahedra, of which the lowest 2 are held. Half of the outer W keep their upright O. Its back is bare and relaxed. For this record DFT relaxed all but the 64 held atoms of the slab's 128 (W₃₂O₉₆), in a periodic cell of 10.42 by 10.42 Å at 90° (1.08 nm²) that is 30 Å high.", "dft": "Plane-wave PAW DFT, with a cutoff of 540 eV (around which the plane waves fade out), a 2×2 mesh of k-points shifted from Γ by 0.5 and 0.5 of a step, Gaussian smearing of 0.01 eV and a dipole correction. Each gas is one molecule in a box, at the same cutoff. Structures were converged on r²SCAN+rVV10's own forces, to 0.03 eV/Å unless a doubt says otherwise, by our optimiser, in which a learned potential only chooses the next point. Each energy is then a single point with a search for lower electronic states, magnetic ones included. The values in HSE06-D3(BJ), rev-vdW-DF2, RPBE and ωB97M-V are such single points on r²SCAN+rVV10's structures, and not those methods' own minima or saddles. RPBE has no dispersion term, so can put a state that dispersion binds, as it does a large adsorbed molecule, far too high.", "search": "Paths were searched with the potential PET-MAD (PET-MAD-S 1.6, learned from r²SCAN without spin), with D3(BJ) added. From 10 choices of reacting atoms it relaxed 112 poses with the bonds half made, tried to climb from 16 of them to saddles, and drove the bonds from 10 other starts, and found 18 paths, repeats included. The choices were of these sorts: over two atoms that aren't bonded; over two bonded atoms. 5 of the lowest paths were then tried in DFT. The record gives one that runs downhill from the gas if there is one, and otherwise the lowest, preferring those without side reactions. Each saddle has a negative curvature in DFT, and was followed down on both sides. A lower path, or another reaction altogether, may exist. Any barrier between the gas and the path's start wasn't searched for in DFT. Beside those counts, a second search from 40 new starts, with another learned potential, offered DFT two further paths.", "zero_point_terms": "They are harmonic, from the vibrations of 10 atoms at and around the reacting bonds, with all the others held.", "warnings": "The optimiser's points go through the program's interface for dynamics, which can warn of a trajectory's energy whenever the search jumps to an unrelated structure. A real change of electronic state at a given structure shows against its single point, and is then listed as a doubt."}, "known_errors": ["This sort of step hasn't been checked against measurements. Where 17 saddles from the same search were set against experiments, mostly for small molecules on silicon and metals, r²SCAN+rVV10's energy from the gas was off by 0.38 eV on average (70% of their mean size), and too low in 16.", "In a random 44 steps with a whole barrier, a harder search from another seed moved that by a mean 0.04 eV (3%), and lowered no highest saddle by over 0.05 eV, but in two it found only a barrier 0.3 or 0.5 eV (5 or 48%) higher. Of eight with a partial or stray path, it lowered one by 1.05 eV (75% of those barriers' mean). Of 11 with no barrier, it gave a saddle in one. ", "Energies are electronic ones, extrapolated to no smearing, with no zero-point, thermal or entropy terms and no spin–orbit coupling. They hold for this slab and coverage, and the slab's size wasn't varied for this case."], "doubts": ["The crystal's relaxed lattice is up to 2.5% from the measured one (Acta Cryst. B 25, 1420), and the slab's W planes lie 3 to 4% further apart than in that relaxed crystal."], "reacting_bonds": {"mechanism_searched": "The molecule's Cl is drawn towards W, but may end elsewhere. Its H is drawn towards O, but may end elsewhere.", "site_and_mechanism": "over two atoms that aren't bonded", "bonds_to_break": ["Cl129–H130"], "pairs_that_the_search_drew_together": ["W107–Cl129", "O125–H130"]}, "outcome": "One saddle was found on the path.", "values": [{"quantity": "barrier", "definition": "The energy of the saddle less that of the path's start.", "eV": {"r²SCAN+rVV10": 0.02, "HSE06-D3(BJ)": 0.22, "rev-vdW-DF2": 0.04, "RPBE": 0.15, "ωB97M-V": 0.15}, "agreement": "The slab's 4 methods with dispersion span 0.20 eV.", "zero_point_term_to_add_eV": {"r²SCAN+rVV10": -0.05}}, {"quantity": "saddle's energy from the gas", "definition": "The energy of the saddle less that of the reactants apart. It's negative where the saddle lies below the gas's level.", "eV": {"r²SCAN+rVV10": -0.63, "HSE06-D3(BJ)": -0.36, "rev-vdW-DF2": -0.5, "RPBE": 0.21, "ωB97M-V": -0.38}, "agreement": "The slab's 4 methods with dispersion agree on the sign, and span 0.27 eV, or 43% of r²SCAN+rVV10's value. RPBE, without dispersion, has the opposite sign to r²SCAN+rVV10.", "zero_point_term_to_add_eV": {"r²SCAN+rVV10": 0.01}}, {"quantity": "reverse barrier", "definition": "The energy of the saddle less that of the path's end.", "eV": {"r²SCAN+rVV10": 0.05, "HSE06-D3(BJ)": -0.03, "rev-vdW-DF2": 0.02, "RPBE": -0.07, "ωB97M-V": 0.04}, "agreement": "The slab's 4 methods with dispersion lie on both sides of zero, and span 0.08 eV. RPBE, without dispersion, has the opposite sign to r²SCAN+rVV10.", "zero_point_term_to_add_eV": {"r²SCAN+rVV10": -0.09}}, {"quantity": "largest rise", "definition": "Each method's own largest rise from one state to a later one, between the reactants and the products, among the states that it calculated. In r²SCAN+rVV10 it's from the path's start to the saddle.", "eV": {"r²SCAN+rVV10": 0.02, "HSE06-D3(BJ)": 0.24, "rev-vdW-DF2": 0.04, "RPBE": 0.28, "ωB97M-V": 0.15}, "agreement": "The slab's 4 methods with dispersion span 0.22 eV.", "zero_point_term_to_add_eV": {"r²SCAN+rVV10": -0.05}}, {"quantity": "adsorption energy", "definition": "The energy of the path's start less that of the reactants apart. It's negative where the gas binds, before it reacts. Only places near the reacting sites were searched.", "eV": {"r²SCAN+rVV10": -0.65, "HSE06-D3(BJ)": -0.58, "rev-vdW-DF2": -0.54, "RPBE": 0.07, "ωB97M-V": -0.54}, "agreement": "The slab's 4 methods with dispersion agree on the sign, and span 0.11 eV, or 17% of r²SCAN+rVV10's value. RPBE, without dispersion, has the opposite sign to r²SCAN+rVV10.", "zero_point_term_to_add_eV": {"r²SCAN+rVV10": 0.06}}, {"quantity": "reaction energy", "definition": "The energy of the path's end less that of the reactants apart. It's negative where the step releases energy. The product is the minimum in which this path ends, and may not be the lowest.", "eV": {"r²SCAN+rVV10": -0.68, "HSE06-D3(BJ)": -0.34, "rev-vdW-DF2": -0.52, "RPBE": 0.28, "ωB97M-V": -0.42}, "agreement": "The slab's 4 methods with dispersion agree on the sign, and span 0.34 eV, or 50% of r²SCAN+rVV10's value. RPBE, without dispersion, has the opposite sign to r²SCAN+rVV10.", "zero_point_term_to_add_eV": {"r²SCAN+rVV10": 0.1}}], "rate_constants": {"about": "log₁₀ of rates in s⁻¹ over one saddle at one site, by harmonic transition-state theory. Each takes its method's energies, and r²SCAN+rVV10's quantum vibrations of the atoms that the zero-point terms cover, with those under 50 cm⁻¹ raised to that. The spread is that of the methods with dispersion. It isn't the whole error, since tunnelling, other paths, anharmonic motion and the other atoms' entropy are left out. None is given where a barrier is too low for the theory, or from a molecule that the method binds by under 3kT. They haven't been checked against measurements, and aren't rates of growth or etching.", "tables": [{"of": "From the gas over the saddle. It's for a free site and an ideal gas at 1 Torr, and holds while adsorbed molecules mostly desorb again. None is given where they would mostly fill the site.", "rates": [{"celsius": 600, "log10_per_second": {"r²SCAN+rVV10": null, "HSE06-D3(BJ)": 4.0, "rev-vdW-DF2": null, "RPBE": 0.7, "ωB97M-V": 4.2}}]}, {"of": "From the path's start over the saddle. The molecule can desorb instead, so this doesn't rank gases by how readily they react.", "rates": [{"celsius": 25, "log10_per_second": {"r²SCAN+rVV10": null, "HSE06-D3(BJ)": 9.5, "rev-vdW-DF2": null, "RPBE": null, "ωB97M-V": 10.5}}, {"celsius": 250, "log10_per_second": {"r²SCAN+rVV10": null, "HSE06-D3(BJ)": 10.6, "rev-vdW-DF2": null, "RPBE": null, "ωB97M-V": 11.2}}, {"celsius": 600, "log10_per_second": {"r²SCAN+rVV10": null, "HSE06-D3(BJ)": 11.3, "rev-vdW-DF2": null, "RPBE": null, "ωB97M-V": 11.6}}]}]}, "notes": ["A separate search over sites and conformers found no product of this equation alone that lies more than 0.05 eV below this path's.", "In the potential, 1 of the 18 paths that were found reached the product with no saddle.", "HSE06-D3(BJ)'s values are less sure, since the program warned of the surface before the step, the path's start, the saddle and the path's end (dispersion reference change).", "D3's coefficients for W switch near these structures, by a step of about 0.15 eV for each such atom, so HSE06-D3(BJ)'s values, and any that build on them, are less sure."], "states": {"about": "All of these are r²SCAN+rVV10's, unless a key names another method. An atom's number is its place in the cell, and a bonded neighbour is any atom within about 1.3 times the sum of the covalent radii, which at a saddle can be a mere contact. Energies count from the surface before the step, with any arriving gas far away. An imaginary wavenumber is from DFT's curvature along a direction that the optimiser's model gave, so its size is a lower limit. Stiff vibrations are the harmonic ones above 1300 cm⁻¹, of the atoms around the reacting bonds alone. A slab's gap and edges are those of the whole thin slab at its k-points, surface states and underside included, so they aren't the material's own. Those points omit Γ, so they can overstate even the slab's gap, and serve only to compare states. Where a molecule has no bound empty level, its LUMO is a state of its box. The dipole is the whole cell's, and is positive where its positive end is on top.", "in_order": [{"state": "the surface before the step", "is": "a minimum", "bonded_neighbours_Å": {"W107": "O95 1.73, O101 1.85, O121 1.87, O105 1.90, O123 1.92", "O125": "W118 1.69"}, "bader_charges_e": {"W107": 3.13, "O125": -0.79}, "gap_eV": {"r²SCAN+rVV10": 2.05, "HSE06-D3(BJ)": 2.95}, "band_edges_from_the_vacuum_eV": {"r²SCAN+rVV10": {"highest_filled": -8.37, "lowest_empty": -6.32}, "HSE06-D3(BJ)": {"highest_filled": -9.12, "lowest_empty": -6.17}}, "dipole_e_Å": -0.01}, {"state": "the arriving gas", "is": "a molecule of HCl", "lengths_Å": {"Cl129–H130": 1.28}, "stiff_vibrations_per_cm": [2974], "bonded_neighbours_Å": {"Cl129": "H130 1.28", "H130": "Cl129 1.28"}, "bader_charges_e": {"Cl129": -0.29, "H130": 0.29}, "homo_lumo_gap_eV": {"r²SCAN+rVV10": 7.77, "HSE06-D3(BJ)": 8.29}}, {"state": "the path's start", "is": "a minimum", "energy_eV": -0.65, "lengths_Å": {"Cl129–H130": 1.33, "W107–Cl129": 2.85, "O125–H130": 1.64}, "stiff_vibrations_per_cm": [2230], "bonded_neighbours_Å": {"W107": "O95 1.73, O101 1.85, O121 1.88, O105 1.90, O123 1.93, Cl129 2.85", "O125": "W118 1.71", "Cl129": "H130 1.33, W107 2.85", "H130": "Cl129 1.33"}, "bader_charges_e": {"W107": 3.13, "O125": -0.88, "Cl129": -0.39, "H130": 0.42, "sum over the atoms from the gas": 0.04}, "gap_eV": {"r²SCAN+rVV10": 2.06, "HSE06-D3(BJ)": 2.96}, "dipole_e_Å": 0.04}, {"state": "the saddle", "is": "a saddle", "energy_eV": -0.63, "lengths_Å": {"Cl129–H130": 1.47, "W107–Cl129": 2.72, "O125–H130": 1.29}, "imaginary_wavenumber_per_cm": 254, "bonded_neighbours_Å": {"W107": "O95 1.74, O101 1.84, O121 1.88, O105 1.91, O123 1.95, Cl129 2.72", "O125": "W118 1.75", "Cl129": "H130 1.47, W107 2.72", "H130": "Cl129 1.47"}, "bader_charges_e": {"W107": 3.13, "O125": -0.93, "Cl129": -0.5, "H130": 0.52, "sum over the atoms from the gas": 0.01}, "gap_eV": {"r²SCAN+rVV10": 2.04, "HSE06-D3(BJ)": 2.93}, "dipole_e_Å": -0.06}, {"state": "the path's end", "is": "a minimum", "energy_eV": -0.68, "lengths_Å": {"Cl129–H130": 1.8, "W107–Cl129": 2.56, "O125–H130": 1.05}, "stiff_vibrations_per_cm": [2280], "bonded_neighbours_Å": {"W107": "O95 1.76, O101 1.86, O121 1.87, O105 1.93, O123 1.94, Cl129 2.56", "O125": "H130 1.05, W118 1.80", "Cl129": "W107 2.56", "H130": "O125 1.05"}, "bader_charges_e": {"W107": 3.14, "O125": -1.03, "Cl129": -0.59, "H130": 0.62, "sum over the atoms from the gas": 0.03}, "gap_eV": {"r²SCAN+rVV10": 1.62, "HSE06-D3(BJ)": 2.39}, "dipole_e_Å": -0.15}]}, "structures": {"about": "Positions in Å of the reacting groups and the atoms that hold them, with the vacuum along +z. The minima and saddles are r²SCAN+rVV10's. The slab is periodic in its plane, so two bonded atoms may be printed a cell apart.", "the path's start": "O95 9.06 6.10 17.77; O101 10.87 7.31 19.50; O105 10.59 4.68 19.63; W107 9.42 6.17 19.46; W118 12.10 8.71 20.11; O121 8.27 7.57 19.97; O123 8.05 4.97 20.13; O125 11.97 8.30 21.77; Cl129 9.88 6.27 22.27; H130 10.85 7.18 22.21", "the saddle": "O95 9.07 6.08 17.77; O101 10.88 7.32 19.41; O105 10.60 4.67 19.61; W107 9.43 6.18 19.47; W118 12.11 8.71 20.04; O121 8.27 7.58 19.93; O123 8.06 4.97 20.13; O125 11.92 8.22 21.70; Cl129 9.96 6.33 22.13; H130 11.02 7.34 22.01", "the path's end": "O95 9.10 6.09 17.77; O101 10.91 7.32 19.39; O105 10.60 4.66 19.58; W107 9.43 6.19 19.50; W118 12.13 8.70 19.96; O121 8.27 7.61 19.89; O123 8.04 4.98 20.08; O125 11.94 8.22 21.68; Cl129 9.90 6.29 22.01; H130 11.22 7.51 21.96"}, "run_times": ["search for the step's paths with the learned potential PET-MAD and D3(BJ) (130 atoms): 1,785 s on 16 vCPUs (Intel Xeon).", "starts for a second search with the learned potential PET-MAD and D3(BJ) (130 atoms): 700 s on 8 vCPUs (AMD EPYC).", "searches for saddles and their ends with a learned potential, and not DFT (130 atoms): 22 s on one shared H100.", "single points on a second search's paths with the learned potential PET-MAD and D3(BJ) (130 atoms): 270 s on 4 vCPUs (AMD EPYC).", "r²SCAN+rVV10 relaxation, with the learned potential PET-MAD choosing the steps, 8 runs (128 to 130 atoms): 202 to 693 s each on 16 vCPUs (AMD EPYC, Intel Xeon).", "r²SCAN+rVV10 single point, with a search for lower electronic states, 11 runs (128 to 130 atoms): 206 to 687 s each on 16 vCPUs (AMD EPYC, AMD EPYC 9755, AMD EPYC 9R45, Intel Xeon, Intel Xeon 6975P-C).", "r²SCAN+rVV10 relaxation of a molecule in the DFT code, with the learned potential PET-MAD choosing the steps (2 atoms): 11 s on 8 vCPUs (AMD EPYC).", "r²SCAN+rVV10 single point of a molecule in the DFT code, with a search for lower electronic states (2 atoms): 15 s on 8 vCPUs (AMD EPYC).", "r²SCAN+rVV10 search for saddles and their ends in the DFT code, with the learned potential PET-MAD choosing the steps (130 atoms): 5,323 s on 16 vCPUs (AMD EPYC).", "search for the lowest product with the learned potential PET-MAD and D3(BJ) (130 atoms): 582 s on 16 vCPUs (AMD EPYC).", "rev-vdW-DF2 single point of a molecule in the DFT code, with a search for lower electronic states (2 atoms): 12 s on 8 vCPUs (AMD EPYC).", "RPBE single point of a molecule in the DFT code, with a search for lower electronic states (2 atoms): 6 s on 8 vCPUs (AMD EPYC).", "HSE06-D3(BJ) single point of a molecule in the DFT code, with a search for lower electronic states (2 atoms): 14 s on 8 vCPUs (AMD EPYC).", "ωB97M-V single point of a molecule in the DFT code, with a search for lower electronic states (2 atoms): 33 s on 8 vCPUs (AMD EPYC).", "rev-vdW-DF2 single point, with a search for lower electronic states (128 atoms): 211 s on 16 vCPUs (AMD EPYC).", "RPBE single point, with a search for lower electronic states (128 atoms): 202 s on 16 vCPUs (Intel Xeon).", "HSE06-D3(BJ) single point, with a search for lower electronic states (128 atoms): 42 s on one H100.", "ωB97M-V single point, with a search for lower electronic states (128 atoms): 96 s on one H100.", "rev-vdW-DF2 single points on 3 structures in the DFT code, with a search for lower electronic states (130 atoms): 359 s on 16 vCPUs (AMD EPYC).", "RPBE single points on 3 structures in the DFT code, with a search for lower electronic states (130 atoms): 1,331 s on 16 vCPUs (Intel Xeon).", "HSE06-D3(BJ) single points on 3 structures in the DFT code, with a search for lower electronic states (130 atoms): 105 s on one H100.", "ωB97M-V single points on 3 structures in the DFT code, with a search for lower electronic states (130 atoms): 290 s on one H100.", "r²SCAN+rVV10 force constants by finite differences in the DFT code, 4 runs (128 to 130 atoms): 1,098 to 2,514 s each on 16 vCPUs (AMD EPYC, Intel Xeon).", "r²SCAN+rVV10 force constants by finite differences in the DFT code (2 atoms): 27 s on 8 vCPUs (AMD EPYC)."]}